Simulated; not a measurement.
{"step": "SiH2Cl2* → SiHCl2* + H*", "covered_by": "acac*, 4 in the cell, or 2.6 a nm²", "abbreviations": {"acac": "acetylacetonate, C5H7O2"}, "face": "CoSi(100)", "about": "Part of a network of reactions for the thermal atomic layer deposition of CoSi on itself. The slab was cut from the crystal at rev-vdW-DF2's lattice (a = 4.419 Å), and is 7.5 Å thick, with its lowest 50% of atoms held and Co and Si outermost. In rev-vdW-DF2 it had the lowest surface energy, by only 1 to 3%, of 29 endings of 6 low-index faces that aren't polar, each in its smallest cell, at chemical potentials midway between those of the film's equilibria with its two neighbouring solids. In rev-vdW-DF2's tests of this slab with Cl, CO and an adatom, a finer k-mesh than the energies' moved an energy of adsorption by up to 0.008 eV (0.5%), a wider cell (where the site was the same) by 0.005 eV (0.3%), and more held layers by 0.01 eV (0.7%), where the percentages are of those energies' mean size. The clean slab has no moment in rev-vdW-DF2, but r²SCAN+rVV10 has a magnetic state that is 20 meV an atom lower, which isn't used.", "method": "Plane-wave PAW DFT in our DFT code. rev-vdW-DF2 made the structures and vibrations, from starts that learned potentials proposed, and r²SCAN+rVV10, optB88-vdW and RPBE are single points on those structures. optB88-vdW is close kin to rev-vdW-DF2, so their agreement shows little. RPBE has no dispersion, so it binds large fragments too weakly, to the slab and to each other. A star marks what is adsorbed. Energies are electronic, with no zero-point energy unless they say so. PET-MAD ran with D3 dispersion. The slab is Co64Si64, with its lowest 64 atoms held, in a cell of 1.56 nm² by 25 Å, with a dipole correction. Its k-mesh is 2×2 shifted for structures and 2×2 shifted for energies, which are extrapolated from a Gaussian smearing of 0.2 eV. Each energy had a search for lower electronic states. rev-vdW-DF2's also tested for a magnet, and the other methods have spin only where it found one. In a bond or a structure the slab's atoms are marked (s) and the layer's (l), and z is from the slab's highest atom under the layer alone. Atoms count as bonded within 1.22 times the sum of their covalent radii plus 0.1 Å, and hollows of different stacking aren't told apart. Wavenumbers are with the slab held still, so by the reduced mass the stretch of a bond to one of its atoms is too low, by up to about half where that atom is much the lighter. The layer is held still too, so the stretch of a heavy atom's bond to one of its light atoms can be several times too low. The layer's copies are spectators, and whatever the equation names is added to them. Every structure has that same count, which stay whole on the slab but are arranged anew, and its energy is taken against the layer alone, as its own search arranged it, which needn't be the lowest way. What is added can squeeze the spectators into the rest of a small cell, which can cost more than on a wide face at this coverage. Only a metal atom that is added, bare or in a complex, may bond to spectators, and not if one of its ligands is their like. Any other bond to one counts as another species, and so as another step. Whether such a layer would form, or last at a process's temperature, isn't tested here. Each reactant and product is at its lowest found, in a cell of its own with the whole layer. But SiH2Cl2* was sought by landing the free molecule, so a lower form may lie behind a barrier. A path may pass through such a form, and the values still count from the given one.", "the_layer_alone_in_rev-vdW-DF2": {"copies_by_their_bonds": {"C to 1 Co (×3); O to 1 Si (×2)": 1, "C to 1 Co (×2); O to 1 Si (×2)": 1, "C to 1 Co; C to 1 Co and 1 Si; O to 1 Si (×2)": 1, "O to 1 Co; O to 1 Si": 1}}, "search": "The learned potential PET-MAD began 18 scans and 40 guesses with the bonds half made, tried tops in 64 further arrangements of the spectators, and refined the lowest. DFT tried 2 of its lowest paths, and a lower one may exist. Moves between sites, of the spectators too, are taken to be faster than the step.", "known_errors": ["Against 15 barriers of small molecules on Ru, Rh, Ir and NiAl, derived from measurements (three are those of functionals that match molecular beams, one of them RPBE), the mean absolute error was 0.41 eV (46% of the mean size) in rev-vdW-DF2, 0.50 (55%) in r²SCAN+rVV10, 0.35 (39%) in optB88-vdW and 0.16 (18%) in RPBE. On average rev-vdW-DF2 put the 7 from the gas 0.56 eV (77%) too low, the 5 splittings on the surface 0.29 eV (31%) too low and the 3 recombinations 0.28 eV (22%) too high. In rev-vdW-DF2, 29 differences between them of over 0.2 eV (0.87 on average) were 58% off, and 86% had the right sign. So rev-vdW-DF2 missed our pass mark (0.2 eV and 25%, with differences under 50% off and 85% right in sign). RPBE met it. Trends between faces are barely tested. No measured case had a halogen, a precursor or a large ligand, or was on Mo or a silicide.", "That check is of clean faces. Among spectators only two values were checked, water's binding among O on Ru and CO's barrier to burning among O on Rh (with 0.44 of a layer, against the measured 0.5), and the mean absolute error was 0.18 eV (20% of the mean size) in rev-vdW-DF2, 0.33 (37%) in r²SCAN+rVV10, 0.18 (21%) in optB88-vdW and 0.27 (30%) in RPBE. These are too few for a pass.", "A lower arrangement may exist. A fragment that is no step's reactant has seldom had such a start.", "Of 161 random states and tops on covered faces, a search twice as long from another seed found one lower by over 0.1 eV for 29 (18%), by 1.12 eV at most, and only a higher one for 25. It found one for 1 of the 2 that had none.", "In 14 random cases with no spin in the narrower cells, VASP's r²SCAN+rVV10 gave the saddles' heights over their two ends within 0.008 eV of this program's on average (1.0% of their mean size), and 0.04 eV at worst."], "outcome": "The top is a saddle that was converged on DFT's forces, with a negative curvature along its mode. DFT relaxations from its two sides gave the structures before and after it. Those could stop at 0.05 eV/Å, so either may be a shelf and no true minimum.", "top_above_the_reactants_eV": {"covered": {"r²SCAN+rVV10": 0.0, "optB88-vdW": 0.37, "RPBE": 1.11}, "clean": {"rev-vdW-DF2": 0.3, "r²SCAN+rVV10": 0.34, "optB88-vdW": 0.33, "RPBE": 0.32}}, "top_above_the_free_molecule_eV": {"covered": {"r²SCAN+rVV10": -0.54, "optB88-vdW": -0.29, "RPBE": 1.27, "signs": "differ, but only by RPBE's"}, "clean": {"rev-vdW-DF2": -1.36, "r²SCAN+rVV10": -1.54, "optB88-vdW": -1.28, "RPBE": -0.4}}, "top_above_the_products_eV": {"covered": {"r²SCAN+rVV10": 0.84, "optB88-vdW": 1.07, "RPBE": 1.44}, "clean": {"rev-vdW-DF2": 0.38, "r²SCAN+rVV10": 0.49, "RPBE": 0.3}}, "reaction_energy_eV": {"covered": {"rev-vdW-DF2": -0.68, "r²SCAN+rVV10": -0.84, "optB88-vdW": -0.7, "RPBE": -0.33, "range": "0.51 eV, 80% of their mean size (0.16 eV without RPBE)", "signs": "agree"}, "clean": {"rev-vdW-DF2": -0.08, "r²SCAN+rVV10": -0.15, "optB88-vdW": 0.06, "RPBE": 0.02}}, "rise_of_the_top_from_the_clean_face_eV": {"r²SCAN+rVV10": 1.0, "optB88-vdW": 0.98, "RPBE": 1.67, "signs": "agree"}, "rates": {"about": "By transition-state theory, at kT/h over the highest in free energy of the top and the two sides, with no tunnelling, diffusion or count of equivalent paths. Where two fragments meet, a constant is per site, and is to be multiplied by both coverages. The adsorbate's atoms vibrate harmonically on a rigid slab, with imaginary modes and those under 50 cm⁻¹ raised to that, which understates the entropy of what is loosely bound. They leave out the layer's own vibrations and the entropy of its arrangements.", "°C": [200, 300, 400], "forward": {"rev-vdW-DF2_zero_point_change_to_the_top_eV": -0.07, "rev-vdW-DF2_prefactor_over_the_top_at_300_°C_per_s": "3.7e+11", "log10_rate_constant_per_s": {"rev-vdW-DF2": [9.5, 9.9, 10.2], "r²SCAN+rVV10": [12.3, 12.2, 12.1], "optB88-vdW": [8.4, 9.0, 9.4], "RPBE": [0.5, 2.4, 3.8], "range": [11.8, 9.8, 8.3], "range_without_RPBE": [3.9, 3.2, 2.7]}}, "backward": {"rev-vdW-DF2_zero_point_change_to_the_top_eV": -0.02, "rev-vdW-DF2_prefactor_over_the_top_at_300_°C_per_s": "3.8e+12", "log10_rate_constant_per_s": {"rev-vdW-DF2": [2.8, 4.6, 5.8], "r²SCAN+rVV10": [3.8, 5.4, 6.5], "optB88-vdW": [1.4, 3.4, 4.8], "RPBE": [-2.5, 0.2, 2.0], "range": [6.3, 5.2, 4.5], "range_without_RPBE": [2.4, 2.0, 1.7]}}, "from_the_gas": {"about": "Of an ideal gas that is trapped at every collision, and then either leaves or takes this step, on 15 sites a nm². It assumes a free way to where the path begins, which may be a ready hole in the layer, so the real chance may be orders of magnitude lower.", "collisions_per_site_and_s_at_10_Pa": [8000.0, 7300.0, 6700.0], "log10_chance_per_collision_if_the_way_in_is_free": {"rev-vdW-DF2": [-1.7, -2.1, -2.3], "r²SCAN+rVV10": [0.0, -0.2, -0.4], "optB88-vdW": [-1.4, -1.8, -2.0], "RPBE": [-18.0, -15.5, -13.7], "range": [18.0, 15.3, 13.3], "range_without_RPBE": [1.7, 1.9, 1.9]}}}, "in_rev-vdW-DF2": {"apart": {"SiH2Cl2*": "it lies clear of the slab", "SiHCl2*": "Si to 1 Co", "H*": "H to 2 Co"}, "along_the_path": {"before": {"eV_against_the_top_on_the_structures_mesh": -0.06, "parting_Si2–H4_Å": 1.87, "bonded": "Si to 1 Co; H to 1 Co"}, "top": {"eV_against_the_top_on_the_structures_mesh": 0.0, "parting_Si2–H4_Å": 2.02, "bonded": "Si to 1 Co; H to 1 Co"}, "after": {"eV_against_the_top_on_the_structures_mesh": -0.08, "parting_Si2–H4_Å": 2.55, "bonded": "Si to 1 Co; H to 2 Co"}}, "at_the_top": {"bonds_to_the_slab_Å": {"Si2–Co(s)": [2.24], "H4–Co(s)": [1.5]}, "own_bonds_Å": {"Cl1–Si2": 2.18, "Si2–H3": 1.48, "Si2–Cl5": 2.14}, "bader_charges_e": {"Cl1": -0.74, "Si2": 1.99, "H3": -0.62, "H4": -0.14, "Cl5": -0.74}, "work_function_eV": {"the_layer_alone": 3.63, "with_it": 3.83}, "wavenumbers_cm-1": "163i 71 99 120 125 151 214 280 338 417 436 773 814 1929 2211", "to_the_nearest_spectators_Å": ["Cl1–H(l) 2.28", "Si2–O(l) 2.81", "Si2–H(l) 2.85"], "structure_Å": "Cl1 0.00 0.00 3.10; Si2 -1.71 0.98 2.18; H3 -2.76 0.15 2.82; H4 -1.79 2.53 0.88; Cl5 -1.74 2.65 3.51; Co(s) -1.74 1.35 -0.04; H(l) 1.39 1.56 2.18; O(l) -4.34 1.83 1.66; H(l) -2.38 -1.79 1.94"}}, "notes": ["SiH2Cl2* is bound differently on the clean face (Si to 1 Co; H to 1 Co; Cl to 1 Co), so the two faces' values are of unlike states.", "Some of the clean face's values are from a cell of another width.", "In RPBE the reactant lies above the free molecule at this structure, so barriers and rates from that state mean little there."], "doubts": ["The barrier to getting through the layer from the gas has no estimate here, and may be what limits this step.", "Some of these results are doubtful; see the notes after them."], "notes_on_the_results": {"doubts": ["On PET-MAD 10 of 56 starts of SiH2Cl2* broke up, so it may split where it reaches the slab, as most of those starts put it in a ready hole in the layer. Its state is only the lowest that stayed whole.", "In rev-vdW-DF2 1 of 3 starts of SiH2Cl2* on the clean face didn't stay as they were. The lowest of those became SiHCl2* + H*, 0.18 eV above the given state, which may be short-lived.", "On PET-MAD 21 of 112 starts of SiH2Cl2* on the clean face broke up, so it may split as it lands. Its state is only the lowest that stayed whole."]}, "run_times": ["a search for a fragment's layers with the learned potential PET-MAD (268 atoms): 9,609 s on 16 vCPUs (AMD EPYC).", "anneals by molecular dynamics, and relaxations with a learned potential, and not DFT (184 atoms): 136 s on one shared H100.", "relaxations with a learned potential, and not DFT (184 atoms): 2 s on one shared H100.", "rev-vdW-DF2 relaxation of a slab in our DFT code, 4 runs (184 atoms): 421 to 984 s each on 16 vCPUs (AMD EPYC).", "rev-vdW-DF2 single point on a slab in our DFT code, with a search for lower electronic states, 4 runs (184 to 189 atoms): 63 to 2,833 s each on 16 vCPUs (AMD EPYC, Intel Xeon).", "a search for a fragment's poses with the learned potential PET-MAD (133 atoms): 1,184 s on 16 vCPUs (AMD EPYC).", "a search for a step's saddles with the learned potential PET-MAD, 2 runs (133 to 189 atoms): 1,628 to 7,600 s each on 16 vCPUs (AMD EPYC, Intel Xeon).", "a search for a fragment's poses among spectators with the learned potential PET-MAD (189 atoms): 3,839 s on 16 vCPUs (Intel Xeon).", "rev-vdW-DF2 search for a saddle and its ends in our DFT code, with the learned potential PET-MAD choosing the steps (189 atoms): 5,206 s on 16 vCPUs (Intel Xeon).", "r²SCAN+rVV10 single point on a slab in our DFT code, with a search for lower electronic states, 2 runs (184 to 189 atoms): 225 to 341 s each on 16 vCPUs (AMD EPYC, Intel Xeon).", "optB88-vdW single point on a slab in our DFT code, with a search for lower electronic states, 2 runs (184 to 189 atoms): 78 to 179 s each on 16 vCPUs (AMD EPYC, Intel Xeon).", "RPBE single point on a slab in our DFT code, with a search for lower electronic states, 2 runs (184 to 189 atoms): 103 to 168 s each on 16 vCPUs (Intel Xeon).", "rev-vdW-DF2 force constants of an adsorbate by finite differences in our DFT code (189 atoms): 1,150 s on 16 vCPUs (Intel Xeon)."]}